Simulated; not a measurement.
{"formula": "TiTa3Nb", "space_group": "C2/m", "property": "surface energy and work function", "of": {"face": "(0 1 0)", "termination": "TiTa3Nb, with TiTa3Nb at 2.32 Å beneath it as cut"}, "method": {"name": "r²SCAN on a slab", "program": "dft", "known_error": "In our r²SCAN tests on four faces of Fe and Ni, work functions were 0.25 to 1.0 eV too low, and Fe's mean surface energy matched measurement; other magnets' are untested."}, "notes": ["The slab was started in the crystal's magnetic order, and no other was tried at the face.", "The surface stress is rough: in our test on one face of a metal, it went from 0.8 to 1.9 N/m with the mesh and the thickness.", "The cut breaks 18.2 Ta–Ta (2.85 to 3.31 Å), 15.6 Ti–Ta (2.85 to 3.24 Å), 10.4 Ta–Nb (2.82 to 2.85 Å), 5.2 Ti–Nb (3.27 Å) and 2.6 Nb–Nb (3.36 Å) bonds per nm², for the two new faces together.", "The slab is bare and stoichiometric. A learned potential (PET-OMat) chose its cut and starting positions, from which r²SCAN relaxed it. A reconstruction may have been missed, and no other thickness was tried.", "The values leave out spin–orbit coupling."], "caution": "The crystal's structure or ground state is in some doubt; see the notes after the results.", "values": {"surface_energy_J_per_m2": 2.33, "work_function_eV": 4.58, "tensile_surface_stress_averaged_over_directions_N_per_m": 2.1, "outer_atoms_move_out_from_slab_middle_A": {"Ti": 0.01, "Ta": -0.14, "Nb": -0.06}}, "structure": {"cell": {"a": 13.553, "b": 4.634, "c": 5.729, "beta": 97.81}, "sites": [["Ti", "4i", 0.0983, 0, 0.4551], ["Ta", "4i", 0.101, 0, 0.9513], ["Ta", "4i", 0.2986, 0, 0.3449], ["Ta", "4i", 0.4989, 0, 0.2534], ["Nb", "4i", 0.3009, 0, 0.8403]], "relaxed_in": "r²SCAN", "starting_structure": "a calculated one from the Alexandria database", "slab": {"atoms": 50, "thickness_A": 11.6, "surface_cell": {"a": 5.73, "b": 13.55, "gamma": 97.8}}}, "ground_state": {"method": "r²SCAN", "program": "dft", "energy_above_hull_meV_per_atom": 39, "magnetic_order": "ferromagnetic", "kind_of_order_is_decided_in_this_method": false}, "notes_on_the_results": {"notes": ["The remaining notes are on the crystal's structure and ground state.", "The magnetic order is undecided, since the lowest states are too close to rank with confidence. DFT often gives a metal weak moments that the real one lacks, so this one's may not be real.", "Spin–orbit coupling takes the ground state's largest spin moment from 0.20 to 0.10 μB."]}, "run_times": {"this_property": ["The learned potential PET-OMat, first guess at the structure, which DFT may not use (10 atoms): 6 s on 4 vCPUs (AMD EPYC).", "The learned potential PET-OMat, screening and relaxations of candidate slabs, 4 runs (at most 96 atoms): from 27 s (1 face) to 2.1 min (17 faces) on 16 vCPUs, summing to 3.8 min.", "r²SCAN relaxation in a fixed cell, 3 runs (spin-polarised, cell with vacuum): from 52 s (20 atoms, 56 k-points, 7 steps) to 6.4 min (50 atoms, 21 k-points, 6 steps) on 16 vCPUs, summing to 12 min.", "r²SCAN single point, 6 runs (spin-polarised): from 54 s (20 atoms, 120 k-points, cell with vacuum) to 4.2 min (50 atoms, 50 k-points, cell with vacuum) on 16 vCPUs, summing to 14 min.", "Together these used 8.2 vCPU-hours.", "These runs were for 3 cuts of its faces together."]}}